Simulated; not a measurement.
{"step": "CH3CCCCH2* → CH3CC* + CH2C*", "covered_by": "Al*, 16 in the cell, or 15.8 a nm²", "face": "RhAl(110)", "about": "Part of a network of reactions for the thermal atomic layer deposition of RhAl on itself. The slab was cut from the crystal at rev-vdW-DF2's lattice (a = 2.990 Å), and is 6.4 Å thick, with its lowest 50% of atoms held and Al and Rh outermost. In rev-vdW-DF2 it had the lowest surface energy of 8 endings of 5 low-index faces that aren't polar, each in its smallest cell, at chemical potentials midway between those of the film's equilibria with its two neighbouring solids. In rev-vdW-DF2's tests of this slab with Cl, CO and an adatom, a finer k-mesh than the energies' moved an energy of adsorption by up to 0.04 eV (2.3%), a wider cell (where the site was the same) by 0.009 eV (0.5%), and more held layers by 0.06 eV (3.7%), where the percentages are of those energies' mean size.", "method": "Plane-wave PAW DFT in our DFT code. rev-vdW-DF2 made the structures and vibrations, from starts that learned potentials proposed, and r²SCAN+rVV10, optB88-vdW and RPBE are single points on those structures. optB88-vdW is close kin to rev-vdW-DF2, so their agreement shows little. RPBE has no dispersion, so it binds large fragments too weakly, to the slab and to each other. A star marks what is adsorbed. Energies are electronic, with no zero-point energy unless they say so. PET-MAD ran with D3 dispersion. The slab is Al32Rh32, with its lowest 32 atoms held, in a cell of 1.01 nm² by 27.5 Å, with a dipole correction. Its k-mesh is 2×2 shifted for structures and 3×3 for energies, which are extrapolated from a Gaussian smearing of 0.2 eV. Each energy had a search for lower electronic states. rev-vdW-DF2's also tested for a magnet, and the other methods have spin only where it found one. In a bond or a structure the slab's atoms are marked (s) and the layer's (l), and z is from the slab's highest atom under the layer alone. Atoms count as bonded within 1.22 times the sum of their covalent radii plus 0.1 Å, and hollows of different stacking aren't told apart. Wavenumbers are with the slab held still, so by the reduced mass the stretch of a bond to one of its atoms is too low, by up to about half where that atom is much the lighter. The layer is held still too, so the stretch of a heavy atom's bond to one of its light atoms can be several times too low. The layer serves as the surface. Its atoms stay near their places in the lowest arrangement found in which all touch the slab, and none of the slab's moves by over about 1.8 Å. Each energy is taken against that layer alone. Whatever the equation names is added to the whole layer. Whether such a layer would form, or last at a process's temperature, isn't tested here. Each reactant and product is at its lowest found, in a cell of its own with the whole layer.", "the_layer_alone_in_rev-vdW-DF2": {"copies_by_their_bonds": {"Al to 1 Al and 1 Rh": 4, "Al to 1 Al and 2 Rh": 4, "Al to 2 Al and 1 Rh": 4, "Al to 2 Al": 2, "Al to 2 Al and 2 Rh": 2}, "contacts_of_bonding_length_between_copies": {"Al–Al": 48}}, "search": "The learned potential PET-MAD began 18 scans and 40 guesses with the bonds half made, and refined the lowest. DFT tried 1 of its lowest paths, and a lower one may exist. Moves between sites are taken to be faster than the step.", "known_errors": ["Against 15 barriers of small molecules on Ru, Rh, Ir and NiAl, derived from measurements (three are those of functionals that match molecular beams, one of them RPBE), the mean absolute error was 0.41 eV (46% of the mean size) in rev-vdW-DF2, 0.50 (55%) in r²SCAN+rVV10, 0.35 (39%) in optB88-vdW and 0.16 (18%) in RPBE. On average rev-vdW-DF2 put the 7 from the gas 0.56 eV (77%) too low, the 5 splittings on the surface 0.29 eV (31%) too low and the 3 recombinations 0.28 eV (22%) too high. In rev-vdW-DF2, 29 differences between them of over 0.2 eV (0.87 on average) were 58% off, and 86% had the right sign. So rev-vdW-DF2 missed our pass mark (0.2 eV and 25%, with differences under 50% off and 85% right in sign). RPBE met it. Trends between faces are barely tested. No measured case had a halogen, a precursor or a large ligand, or was on Mo or a silicide.", "That check is of clean faces. Among spectators only two values were checked, water's binding among O on Ru and CO's barrier to burning among O on Rh (with 0.44 of a layer, against the measured 0.5), and the mean absolute error was 0.18 eV (20% of the mean size) in rev-vdW-DF2, 0.33 (37%) in r²SCAN+rVV10, 0.18 (21%) in optB88-vdW and 0.27 (30%) in RPBE. These are too few for a pass.", "A lower arrangement may exist. A fragment that is no step's reactant has seldom had such a start.", "Of 161 random states and tops on covered faces, a search twice as long from another seed found one lower by over 0.1 eV for 29 (18%), by 1.12 eV at most, and only a higher one for 25. It found one for 1 of the 2 that had none.", "In 14 random cases with no spin in the narrower cells, VASP's r²SCAN+rVV10 gave the saddles' heights over their two ends within 0.008 eV of this program's on average (1.0% of their mean size), and 0.04 eV at worst."], "outcome": "On the lowest proposed path DFT couldn't converge this step's saddle, so the barrier is only an estimate, which may be too high or too low. The top is no stationary point: DFT relaxed it with its reacting coordinates held where PET-MAD's path was highest, and with springs on any other bond within the adsorbate that was about to part. ", "top_above_the_reactants_eV": {"clean": {"rev-vdW-DF2": 1.35, "r²SCAN+rVV10": 1.41, "optB88-vdW": 1.31, "RPBE": 1.46}}, "top_above_the_products_eV": {"clean": {"rev-vdW-DF2": 1.08, "r²SCAN+rVV10": 1.15, "optB88-vdW": 1.06, "RPBE": 0.98}}, "reaction_energy_eV": {"covered": {"rev-vdW-DF2": 0.01, "r²SCAN+rVV10": -0.17, "optB88-vdW": -0.07, "RPBE": 0.68, "range": "0.85 eV, 366% of their mean size (0.18 eV without RPBE)", "signs": "differ, but only by RPBE's"}, "clean": {"rev-vdW-DF2": 0.27, "r²SCAN+rVV10": 0.26, "optB88-vdW": 0.25, "RPBE": 0.48}}, "in_rev-vdW-DF2": {"apart": {"CH3CCCCH2*": "C to 1 Al (×3)", "CH2C*": "C to 4 Al; C to 1 Al", "CH3CC*": "C to 3 Al; C to 2 Al"}, "at_the_top": {"bonds_to_the_slab_Å": {"C1–Al(l)": [2.06], "C4–Al(l)": [1.99, 2.0, 2.21], "C5–Al(l)": [1.95, 2.08, 2.08], "C6–Al(l)": [2.08, 2.2, 2.28]}, "own_bonds_Å": {"C1–C4": 1.45, "C5–C6": 1.42, "C6–C7": 1.51}, "bader_charge_e": "not given, as its basins were doubtful", "work_function_eV": {"the_layer_alone": 4.21, "with_it": 3.9}, "wavenumbers_cm-1": "82i 87 126 166 195 273 288 296 372 402 405 435 555 570 803 890 959 1001 1034 1153 1228 1342 1397 1415 1420 2906 2948 2960 2998 3026"}}, "doubts": ["Some of these results are doubtful; see the notes after them."], "notes_on_the_results": {"doubts": ["CH3CCCCH2* moves an atom of the slab or the layer by 1.49 Å, so it doesn't simply lie on the face as that was cut.", "CH2C* moves distant atoms of the slab or the layer by up to 0.52 Å, so its energy may include a change of the face itself.", "CH3CC* moves an atom of the slab or the layer by 1.54 Å, so it doesn't simply lie on the face as that was cut.", "The top moves distant atoms of the slab or the layer by up to 0.92 Å, so its energy may include a change of the face itself."]}, "run_times": ["a search for a fragment's layers with the learned potential PET-MAD (84 atoms): 952 s on 16 vCPUs (AMD EPYC).", "anneals by molecular dynamics, and relaxations with a learned potential, and not DFT (80 atoms): 127 s on one shared H100.", "relaxations with a learned potential, and not DFT (80 atoms): 1 s on one shared H100.", "rev-vdW-DF2 relaxation of a slab in our DFT code, 3 runs (80 atoms): 39 to 161 s each on 16 vCPUs (AMD EPYC, Intel Xeon).", "rev-vdW-DF2 single point on a slab in our DFT code, with a search for lower electronic states, 4 runs (80 to 90 atoms): 32 to 377 s each on 16 vCPUs (AMD EPYC, Intel Xeon).", "a search for a fragment's poses with the learned potential PET-MAD (90 atoms): 1,545 s on 16 vCPUs (Intel Xeon).", "a search for a step's saddles with the learned potential PET-MAD (90 atoms): 907 s on 16 vCPUs (AMD EPYC).", "rev-vdW-DF2 search for a saddle and its ends in our DFT code, with the learned potential PET-MAD choosing the steps (90 atoms): 671 s on 16 vCPUs (AMD EPYC).", "r²SCAN+rVV10 single point on a slab in our DFT code, with a search for lower electronic states, 2 runs (80 to 90 atoms): 139 to 458 s each on 16 vCPUs (AMD EPYC, Intel Xeon).", "optB88-vdW single point on a slab in our DFT code, with a search for lower electronic states, 2 runs (80 to 90 atoms): 44 to 110 s each on 16 vCPUs (AMD EPYC, Intel Xeon).", "RPBE single point on a slab in our DFT code, with a search for lower electronic states, 2 runs (80 to 90 atoms): 55 s each on 16 vCPUs (Intel Xeon).", "rev-vdW-DF2 force constants of an adsorbate by finite differences in our DFT code, 2 runs (90 atoms): 345 to 1,160 s each on 16 vCPUs (AMD EPYC, Intel Xeon)."]}